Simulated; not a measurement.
{"formula": "Cs2NiF5", "space_group": "P4/mmm", "property": "effective masses", "method": {"name": "r²SCAN+U without spin–orbit coupling or phonons, as the bare bands' conductivity masses, averaged over each edge's carriers at 300 K", "program": "The DFT code and BoltzTraP2 26.3.1"}, "notes": ["A carrier's mass is the harmonic mean over directions.", "The distance to the next band is the least at one k-point, among the states within 0.1 eV of the edge.", "The moments are held in their order, which a real crystal may have lost at 300 K. Another order, even of nearly the same energy, can halve or double a heavy mass.", "Values are capped at 50 mₑ. A heavier mass is only rough, and the interpolation's noise can make it far too light.", "These masses can depend strongly on the U, and with the same U two codes differed by a quarter in one of our tests. Real carriers in such a crystal may hop as small polarons, which are left out.", "The remaining notes are on the crystal's structure and ground state.", "In our tests on five chlorides and bromides, the gap in r²SCAN with a U was up to 1.5 eV too narrow. We have tested no fluoride, whose gap may be several eV too narrow.", "r²SCAN+U can choose the wrong magnetic order, or give one to a crystal that really has none."], "caution": "Some of these results are doubtful; see the notes after them.", "values": {"electron_mass_mₑ": "over 50", "electron_masses_by_direction_mₑ": {"in the ab plane": "over 50", "along c": "over 50"}, "electron_density_of_states_mass_mₑ": 16, "effective_density_of_conduction_states_at_300_K_per_cm3": 1.6e+21, "distance_to_the_next_conduction_band_of_its_spin_eV": 1.47, "hole_mass_mₑ": 1.9, "hole_masses_by_direction_mₑ": {"in the ab plane": "over 50", "along c": 0.62}, "hole_density_of_states_mass_mₑ": 10, "effective_density_of_valence_states_at_300_K_per_cm3": 8e+20, "distance_to_the_next_valence_band_of_its_spin_eV": 0.38}, "structure": {"cell": {"a": 6.375, "c": 4.108}, "sites": [["Cs", "2e", 0, 0.5, 0.5], ["Ni", "1a", 0, 0, 0], ["F", "1b", 0, 0, 0.5], ["F", "4j", 0.2015, 0.2015, 0]], "relaxed_in": "r²SCAN+U (U = 2.4 eV on Ni)", "starting_structure": "a calculated one, made by putting other elements into a structure from the Materials Project or the Crystallography Open Database and relaxing it with the learned potential PET-OMat"}, "ground_state": {"method": "r²SCAN+U", "program": "dft", "energy_above_hull_meV_per_atom": 0, "magnetic_order": "antiferromagnetic"}, "notes_on_the_results": {"notes": ["Electrons: 63 mₑ in the ab plane and 120 along c, with a harmonic mean of 74. Their density-of-states mass, with all bands and valleys, is 16.2 mₑ. At the edge's own wavevector, the next band of its spin lies 1.49 eV higher. Among the states within 0.1 eV of the edge, that vertical distance falls to about 1.47 eV.", "Holes: 1900 mₑ in the ab plane and 0.62 along c, with a harmonic mean of 1.86. Their density-of-states mass, with all bands and valleys, is 10.1 mₑ. At the edge's own wavevector, the next band of its spin lies 0.57 eV lower. Among the states within 0.1 eV of the edge, that vertical distance falls to about 0.38 eV.", "The gap of these bands, 1.90 eV, is well under HSE06's, 3.67, but HSE06 can overstate the gaps of such compounds, so either may be the nearer.", "The magnetic cell is twice as large as the crystal's primitive cell. That folds the bands, so the next band can be the same one, brought from another wavevector."], "on_the_method": {"known_error": "We have no test on magnets or on bands as narrow as its electrons', whose masses depend strongly on the functional and the U, and whose real carriers often hop as small polarons."}}, "run_times": {"this_property": ["r²SCAN+U single point with band energies, 5 runs (16 atoms, 5×5×5 k-mesh, spin-polarised): from 12 s (bands at 27 k-points) to 41 s (bands at 320 k-points) on 16 vCPUs (AMD EPYC), summing to 2.5 min.", "BoltzTraP2, band interpolation and Boltzmann transport (16 atoms, 10 bands, 362 irreducible k-points): 5 s on 4 vCPUs (AMD EPYC).", "Together these used 40 vCPU-minutes."]}}